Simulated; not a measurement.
{"formula": "Na3PtSb2", "space_group": "Immm", "property": "optical response and colour of a metal", "method": {"name": "r²SCAN+rVV10", "program": "dft", "known_error": "In our tests on 21 metals, its reflectance near 633 nm missed the measured one by 4 percentage points in the median, but by 19 to 28 in copper, TiN and AuAl₂, and in an earlier test by 38 in VN."}, "notes": ["The spectrum is that of independent particles, without local fields or spin–orbit coupling. The free electrons' damping isn't calculated, but taken as 0.1 eV. The transitions between bands are smeared by 0.1 eV, and their lifetimes, which would smooth peaks and dips, are left out.", "A reflectance is a flat surface's at normal incidence, and the colour is that of its mirror reflection in daylight. They and ε are means over polarisations. The film is free-standing and has that mean ε, and the sunlight is AM1.5G. The sphere is far smaller than the wavelength, and a value for a range is a mean over photon energy. The dip is the lowest clear local minimum from 390 to 750 nm, and its place is only rough.", "The lowest plasmon is taken as the first energy at which ε₁ rises through zero with an ε₂ under 2, or under 5 if that zero is sharp. The strongest peak of energy loss can lie far higher."], "structure": {"cell": {"a": 3.627, "b": 5.05, "c": 16.244}, "sites": [["Na", "2a", 0, 0, 0], ["Na", "4j", 0.5, 0, 0.1816], ["Pt", "2c", 0.5, 0.5, 0], ["Sb", "4j", 0.5, 0, 0.3792]], "relaxed_in": "r²SCAN+rVV10", "starting_structure": "a calculated one from the Alexandria database"}, "values": {"unscreened_plasma_energy_of_free_electrons_eV": 2.88, "least_unscreened_plasma_energy_over_polarisations_eV": 1.25, "polarisation_of_plasmon_and_onset": "along a", "lowest_plasmon_eV": 1.05, "interband_onset_eV": null, "width_of_clear_window_above_plasmon_eV": 0.0, "reflectance_percent": {"450 nm": 39, "550 nm": 37, "633 nm": 33, "650 nm": 33}, "permittivity_at_633_nm": {"ε1": 10, "ε2": 9.0}, "dip_in_reflectance": {"wavelength_nm": 420, "reflectance_percent": 36}, "interband_ε2": {"0.5 eV": 3.7, "0.75 eV": 2.8, "1 eV": 1.7, "1.25 eV": 2.7, "1.5 eV": 9.4, "2 eV": 9.5, "3 eV": 9.0, "5 eV": 7.9}, "colour_CIELAB": {"L*": 67, "a*": -5, "b*": -2, "C*": 5}, "sunlight_absorbed_by_an_opaque_piece_percent": 63, "daylight_through_a_10_nm_film_percent": 35, "width_of_hyperbolic_range_eV": 0.58, "absorption_of_a_small_sphere_in_water_um2_per_um3": {"400 to 700 nm": 11, "700 to 1350 nm": 4.6}, "mean_interband_ε2_from_800_to_2500_nm": 3.6}, "ground_state": {"method": "r²SCAN+rVV10", "program": "dft", "energy_above_hull_meV_per_atom": 31, "magnetic_order": "none"}, "notes_on_the_results": {"notes": ["The free electrons' plasma energy is 2.88 eV (4.2 along a, 2.5 along b and 1.2 along c). The plasmon is given for light polarised along a, where the crystal conducts best. With the transitions between bands, the lowest plasmon lies at 1.05 eV, where that polarisation's ε₁ rises through zero and ε₂, with the free electrons' part, is 3.7. With such a loss a zero counts only if its width is under a fifth of its energy, and this one's width is 0.19 eV, which depends on the assumed damping. By axis, the lowest plasmons are: 1.05 eV along a, 0.95 eV along b and none under 8 eV (a zero at 0.28 eV is too damped) along c.", "Up to 8 eV, the mean ε₂ of the transitions between bands has a local peak of 14 at 2.4 eV. For light polarised along a, the ε₂ of the transitions between bands is already over 1 at 0.3 eV, the lowest energy that is looked at, so no onset is given. It is over 1 at the plasmon, so no clear window, in which it would stay under 1, opens there.", "At 633 nm, by axis, ε is 17 + 16i along a, 6.3 + 1.2i along b and 6.9 + 9.5i along c. Depending on the polarisation, it reflects 46% along a, 19% along b and 35% along c, a contrast of 27 points.", "Between 0.5 and 5 eV, a small sphere of it in water absorbs with its most prominent peak at 4.82 eV, where its cross-section for each volume is 86 μm² per μm³ and ε is −2.9 + 3.0i for the polarisation that absorbs most. The sphere's plasmon needs ε₁ near −3.5 and a small ε₂.", "From 0.37 eV to 0.95 eV the crystal is hyperbolic: ε₁ is negative for one polarisation and positive for another, and in both larger in size than ε₂. The loss matters least at 0.81 eV, where ε is −13 + 5.5i along a, −2.5 + 1.6i along b and 9.3 + 3.9i along c. Its lower end is set by the positive ε₁, and just beyond it ε is 6.9 + 7.4i along c. Its upper end is set by the negative ε₁, and just beyond it ε is −3.8 + 4.1i along a."]}, "run_times": {"this_property": ["r²SCAN+rVV10 single point with independent-particle optics (6 atoms, 405 k-points, 85 bands, k·p interpolation between the k-points): 2.0 min on 4 vCPUs (Intel Xeon)."]}}